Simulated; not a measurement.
{"formula": "C20H20F6O4PS12", "space_group": "P-1", "property": "vacancy", "of": {"defect": "O vacancy", "site": ["O", "2i", 0.2405, 0.5629, 0.1732], "charge": 0}, "method": {"name": "r²SCAN+rVV10 supercell, relaxed in a fixed cell", "program": "dft", "known_error": "In 25 pure metals the vacancy's energy was 0.3 eV from the measured one on average and up to 1.1 eV off, and O's in twelve oxides 0.8 eV and up to 1.9; no alloy or metallic compound was checked, and of magnetic compounds only two oxides, whose O vacancies were 0.3 and 0.9 eV too high."}, "notes": ["It is in a supercell of 126 atoms that repeats every 9.0 Å.", "Its cell was run without spin, so no moment was looked for.", "In the compound the chemical potential of O is at most its element's, and wherever it is lower, the vacancy costs less by as much.", "An element's sites are numbered in the order in which the structure lists them."], "caution": "The crystal's structure or ground state is in some doubt; see the notes after the results.", "structure": {"cell": {"a": 5.662, "b": 8.867, "c": 15.851, "alpha": 101.98, "beta": 97.56, "gamma": 106.81}, "sites": [["C", "2i", 0.2915, 0.6058, 0.093], ["C", "2i", 0.3202, 0.4289, 0.1796], ["C", "2i", 0.3444, 0.9613, 0.2574], ["C", "2i", 0.3751, 0.369, 0.6416], ["C", "2i", 0.3702, 0.9733, 0.7257], ["C", "2i", 0.3938, 0.527, 0.3569], ["C", "2i", 0.3991, 0.5342, 0.8206], ["C", "2i", 0.4292, 0.3431, 0.903], ["C", "2i", 0.496, 0.162, 0.4158], ["C", "2i", 0.4956, 0.2539, 0.4964], ["H", "2i", 0.1919, 0.5007, 0.0369], ["H", "2i", 0.2209, 0.3244, 0.1229], ["H", "2i", 0.2174, 0.7045, 0.0877], ["H", "2i", 0.2568, 1.0273, 0.2194], ["H", "2i", 0.2852, 0.0572, 0.7028], ["H", "2i", 0.274, 0.8313, 0.225], ["H", "2i", 0.3289, 0.2356, 0.8483], ["H", "2i", 0.3489, 0.6452, 0.8261], ["H", "2i", 0.3037, 0.9475, 0.7845], ["H", "2i", 0.384, 0.3167, 0.964], ["P", "1a", 0, 0, 0], ["O", "2i", 0.2405, 0.5629, 0.1732], ["O", "2i", 0.3359, 0.4743, 0.892], ["S", "2i", 0.1854, 0.3856, 0.718], ["S", "2i", 0.2249, 0.3553, 0.2714], ["S", "2i", 0.2527, 0.9811, 0.3636], ["S", "2i", 0.246, 0.2016, 0.5499], ["S", "2i", 0.2521, 0.5748, 0.4453], ["S", "2i", 0.2632, 0.7819, 0.6405], ["F", "2i", 0.0271, 0.8274, 0.0099], ["F", "2i", 0.0714, 0.967, 0.9034], ["F", "2i", 0.2945, 0.0903, 0.0451]], "relaxed_in": "r²SCAN+rVV10", "starting_structure": "a measured one from the Crystallography Open Database"}, "values": {"formation_energy_with_its_atom_put_in_its_element_eV": 1.41, "the_same_with_no_atom_moved_eV": 4.16, "element_as": "O₂ molecules", "change_of_net_moment_muB": null}, "ground_state": {"method": "r²SCAN+rVV10", "program": "dft", "energy_above_hull_meV_per_atom": 219, "magnetic_order": "none"}, "notes_on_the_results": {"notes": ["Of the sites that DFT relaxed, the cheapest is O1.", "Relaxing moves the nearest atoms: 2 C by 0.04 to 0.96 Å inwards. The distances that shorten by 0.4 Å or more, to under 3.6 Å, are 1 C–C from 2.31 to 1.53 Å, 1 C–C from 2.80 to 2.37 Å, 1 C–S from 3.93 to 2.84 Å, 1 C–S from 3.90 to 3.30 Å, 1 C–H from 3.24 to 2.14 Å, 1 H–S from 4.67 to 2.88 Å and 35 more, which may include new bonds. Further out, 4 H move by 0.6 to 2.2 Å.", "A learned potential (PET-OMat) gave DFT its first guesses, and found no other low minimum by pushing the atoms around this vacancy. From the undistorted crystal, DFT reached the same energy. Also relaxed: O2, 0.17 eV higher (its largest move is H's 0.92 Å and its shortest new contact is C–C at 1.55 Å). That comparison is only on the relaxation's coarser k-points.", "The remaining notes are on the crystal's structure and ground state.", "Its volume ends 5% smaller than in the measured structure from which it began. The calculation leaves out thermal and zero-point expansion.", "The ground state's Fermi level lies about 0.6 eV above a gap of about 0.7 eV, with 3 electrons between them for every 63 atoms, and about 0.2 eV below a gap of about 1.8 eV, with 1 hole between them for every 63 atoms. A functional without exact exchange, or a high symmetry, can spread out a carrier that the real crystal traps."]}, "run_times": {"this_property": ["Choice of a supercell: 1 s on 16 vCPUs (AMD EPYC).", "The learned potential PET-OMat, relaxations of a supercell with a vacancy (125 atoms, 2 defect positions): 10 min on 16 vCPUs (AMD EPYC).", "r²SCAN+rVV10 relaxation in a fixed cell, 5 runs (12 k-points): from 73 s (125 atoms, 8 steps) to 3.7 min (125 atoms, 14 steps) on 16 vCPUs (Intel Xeon), summing to 12 min.", "r²SCAN+rVV10 single point, 5 runs: from 18 s (63 atoms, 24 k-points) to 6.3 min (125 atoms, 120 k-points) on 16 vCPUs (Intel Xeon), summing to 12 min.", "Together these used 8.8 vCPU-hours.", "Its runs, timed or not, include those on the perfect crystal, but not any shared ones behind its element's energy."]}}